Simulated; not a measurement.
{"series": "on several surfaces: a surface X displaces CO from W(CO)₆", "what_changes": "the surface", "about": "These values are gathered from the members' own records, and the series may have further members that aren't given here. A pair of members is compared in the methods that have both. The methods disagree on it if two put it in opposite orders, each by more than any stated margin, and it's otherwise too close to tell if one is within that margin. Signs are counted likewise. A percentage is null where the mean size is within the margin. Agreement between methods doesn't show that they're right.", "quantities": [{"quantity": "the barrier from the lowest earlier minimum on the surface to the saddle, in eV", "methods_and_checks": ["Plane-wave PAW DFT on slabs in the DFT code, with no zero-point terms. A learned potential proposed the structures, r²SCAN+rVV10 converged them, and any other method is a single point on those. This sort of step hasn't been checked against measurements. Where 17 of our saddles' energies from the gas were set against experiments, mostly for small molecules on silicon and metals, r²SCAN+rVV10 was off by 0.38 eV on average (70% of their mean size), and too low in 16. On the same structures the error was 0.30 eV (55%) in rev-vdW-DF2, 0.28 eV (51%) in RPBE. RPBE has no dispersion term, so can put a state that dispersion binds, as it does a large adsorbed molecule, far too high. The methods' agreement is therefore also counted without it."], "members": [{"member": "hydroxylated monoclinic HfO₂(-111), with 2.3 terminal OH and 2.3 bridging OH per nm²", "note": "Its own record lists a doubt. It counts from the gas bound at another site. ", "r²SCAN+rVV10": 1.35, "HSE06-D3(BJ)": 1.39, "rev-vdW-DF2": 1.34, "RPBE": 1.67, "ωB97M-V": 1.49}, {"member": "hydroxylated α-Al₂O₃(0001), with 15.3 bridging OH per nm²", "note": "Its own record lists a doubt.", "r²SCAN+rVV10": 1.64, "HSE06-D3(BJ)": 1.58, "rev-vdW-DF2": 1.66, "RPBE": 2.08, "ωB97M-V": 1.56}, {"member": "α-cristobalite SiO₂(101) with 4.9 single silanols per nm²", "r²SCAN+rVV10": 1.53, "HSE06-D3(BJ)": 1.54, "rev-vdW-DF2": 1.49, "RPBE": 1.4, "ωB97M-V": 1.56}], "agreement": {"margin": 0.03, "all methods but RPBE": {"on_each_member's_sign": {"agree": 3, "disagree": 0}, "on_each_pair's_order": {"agree": 2, "disagree": 0, "too_close_to_tell": 1}}, "all methods": {"on_each_member's_sign": {"agree": 3, "disagree": 0}, "on_each_pair's_order": {"agree": 1, "disagree": 1, "too_close_to_tell": 1}}, "HSE06-D3(BJ) against r²SCAN+rVV10": {"on_each_member's_sign": {"agree": 3, "disagree": 0}, "on_each_pair's_order": {"agree": 3, "disagree": 0}, "mean_difference": -0.00333, "mean_absolute_difference_as_percent_of_the_mean_size": 2.4, "mean_absolute_difference_in_changes_between_members_as_percent_of_their_mean_size": 34.5}, "rev-vdW-DF2 against r²SCAN+rVV10": {"on_each_member's_sign": {"agree": 3, "disagree": 0}, "on_each_pair's_order": {"agree": 3, "disagree": 0}, "mean_difference": -0.01, "mean_absolute_difference_as_percent_of_the_mean_size": 1.5, "mean_absolute_difference_in_changes_between_members_as_percent_of_their_mean_size": 20.7}, "ωB97M-V against r²SCAN+rVV10": {"on_each_member's_sign": {"agree": 3, "disagree": 0}, "on_each_pair's_order": {"agree": 2, "disagree": 0, "too_close_to_tell": 1}, "mean_difference": 0.03, "mean_absolute_difference_as_percent_of_the_mean_size": 5.5, "mean_absolute_difference_in_changes_between_members_as_percent_of_their_mean_size": 75.9}, "RPBE against r²SCAN+rVV10": {"on_each_member's_sign": {"agree": 3, "disagree": 0}, "on_each_pair's_order": {"agree": 2, "disagree": 1}, "mean_difference": 0.21, "mean_absolute_difference_as_percent_of_the_mean_size": 19.7, "mean_absolute_difference_in_changes_between_members_as_percent_of_their_mean_size": 196.6}}}, {"quantity": "the largest rise on the whole way from the reactants to the products, any desorption included, in eV", "methods_and_checks": ["Plane-wave PAW DFT on slabs in the DFT code, with no zero-point terms. A learned potential proposed the structures, r²SCAN+rVV10 converged them, and any other method is a single point on those. This sort of step hasn't been checked against measurements. Where 17 of our saddles' energies from the gas were set against experiments, mostly for small molecules on silicon and metals, r²SCAN+rVV10 was off by 0.38 eV on average (70% of their mean size), and too low in 16. On the same structures the error was 0.30 eV (55%) in rev-vdW-DF2, 0.28 eV (51%) in RPBE. RPBE has no dispersion term, so can put a state that dispersion binds, as it does a large adsorbed molecule, far too high. The methods' agreement is therefore also counted without it."], "members": [{"member": "hydroxylated monoclinic HfO₂(-111), with 2.3 terminal OH and 2.3 bridging OH per nm²", "note": "Its own record lists a doubt. It counts from the gas bound at another site. ", "r²SCAN+rVV10": 1.35, "HSE06-D3(BJ)": 1.39, "rev-vdW-DF2": 1.34, "RPBE": 2.15, "ωB97M-V": 1.49}, {"member": "hydroxylated α-Al₂O₃(0001), with 15.3 bridging OH per nm²", "note": "Its own record lists a doubt.", "r²SCAN+rVV10": 1.64, "HSE06-D3(BJ)": 1.58, "rev-vdW-DF2": 1.66, "RPBE": 2.25, "ωB97M-V": 1.56}, {"member": "α-cristobalite SiO₂(101) with 4.9 single silanols per nm²", "r²SCAN+rVV10": 1.53, "HSE06-D3(BJ)": 1.54, "rev-vdW-DF2": 1.49, "RPBE": 1.7, "ωB97M-V": 1.56}], "agreement": {"margin": 0.03, "all methods but RPBE": {"on_each_member's_sign": {"agree": 3, "disagree": 0}, "on_each_pair's_order": {"agree": 2, "disagree": 0, "too_close_to_tell": 1}}, "all methods": {"on_each_member's_sign": {"agree": 3, "disagree": 0}, "on_each_pair's_order": {"agree": 1, "disagree": 1, "too_close_to_tell": 1}}, "HSE06-D3(BJ) against r²SCAN+rVV10": {"on_each_member's_sign": {"agree": 3, "disagree": 0}, "on_each_pair's_order": {"agree": 3, "disagree": 0}, "mean_difference": -0.00333, "mean_absolute_difference_as_percent_of_the_mean_size": 2.4, "mean_absolute_difference_in_changes_between_members_as_percent_of_their_mean_size": 34.5}, "rev-vdW-DF2 against r²SCAN+rVV10": {"on_each_member's_sign": {"agree": 3, "disagree": 0}, "on_each_pair's_order": {"agree": 3, "disagree": 0}, "mean_difference": -0.01, "mean_absolute_difference_as_percent_of_the_mean_size": 1.5, "mean_absolute_difference_in_changes_between_members_as_percent_of_their_mean_size": 20.7}, "ωB97M-V against r²SCAN+rVV10": {"on_each_member's_sign": {"agree": 3, "disagree": 0}, "on_each_pair's_order": {"agree": 2, "disagree": 0, "too_close_to_tell": 1}, "mean_difference": 0.03, "mean_absolute_difference_as_percent_of_the_mean_size": 5.5, "mean_absolute_difference_in_changes_between_members_as_percent_of_their_mean_size": 75.9}, "RPBE against r²SCAN+rVV10": {"on_each_member's_sign": {"agree": 3, "disagree": 0}, "on_each_pair's_order": {"agree": 2, "disagree": 1}, "mean_difference": 0.527, "mean_absolute_difference_as_percent_of_the_mean_size": 35.0, "mean_absolute_difference_in_changes_between_members_as_percent_of_their_mean_size": 217.2}}}, {"quantity": "the saddle's energy from the gas, in eV", "methods_and_checks": ["Plane-wave PAW DFT on slabs in the DFT code, with no zero-point terms. A learned potential proposed the structures, r²SCAN+rVV10 converged them, and any other method is a single point on those. This sort of step hasn't been checked against measurements. Where 17 of our saddles' energies from the gas were set against experiments, mostly for small molecules on silicon and metals, r²SCAN+rVV10 was off by 0.38 eV on average (70% of their mean size), and too low in 16. On the same structures the error was 0.30 eV (55%) in rev-vdW-DF2, 0.28 eV (51%) in RPBE. RPBE has no dispersion term, so can put a state that dispersion binds, as it does a large adsorbed molecule, far too high. The methods' agreement is therefore also counted without it."], "members": [{"member": "hydroxylated monoclinic HfO₂(-111), with 2.3 terminal OH and 2.3 bridging OH per nm²", "note": "Its own record lists a doubt. ", "r²SCAN+rVV10": 0.4, "HSE06-D3(BJ)": 0.39, "rev-vdW-DF2": 0.69, "RPBE": 2.15, "ωB97M-V": 0.52}, {"member": "hydroxylated α-Al₂O₃(0001), with 15.3 bridging OH per nm²", "note": "Its own record lists a doubt.", "r²SCAN+rVV10": 1.19, "HSE06-D3(BJ)": 1.01, "rev-vdW-DF2": 1.29, "RPBE": 2.25, "ωB97M-V": 1.08}, {"member": "α-cristobalite SiO₂(101) with 4.9 single silanols per nm²", "r²SCAN+rVV10": 0.97, "HSE06-D3(BJ)": 0.91, "rev-vdW-DF2": 1.06, "RPBE": 1.7, "ωB97M-V": 0.98}], "agreement": {"margin": 0.03, "all methods but RPBE": {"on_each_member's_sign": {"agree": 3, "disagree": 0}, "on_each_pair's_order": {"agree": 3, "disagree": 0}}, "all methods": {"on_each_member's_sign": {"agree": 3, "disagree": 0}, "on_each_pair's_order": {"agree": 2, "disagree": 1}}, "HSE06-D3(BJ) against r²SCAN+rVV10": {"on_each_member's_sign": {"agree": 3, "disagree": 0}, "on_each_pair's_order": {"agree": 3, "disagree": 0}, "mean_difference": -0.0833, "mean_absolute_difference_as_percent_of_the_mean_size": 9.8, "mean_absolute_difference_in_changes_between_members_as_percent_of_their_mean_size": 21.5}, "rev-vdW-DF2 against r²SCAN+rVV10": {"on_each_member's_sign": {"agree": 3, "disagree": 0}, "on_each_pair's_order": {"agree": 3, "disagree": 0}, "mean_difference": 0.16, "mean_absolute_difference_as_percent_of_the_mean_size": 18.8, "mean_absolute_difference_in_changes_between_members_as_percent_of_their_mean_size": 25.3}, "ωB97M-V against r²SCAN+rVV10": {"on_each_member's_sign": {"agree": 3, "disagree": 0}, "on_each_pair's_order": {"agree": 3, "disagree": 0}, "mean_difference": 0.00667, "mean_absolute_difference_as_percent_of_the_mean_size": 9.4, "mean_absolute_difference_in_changes_between_members_as_percent_of_their_mean_size": 29.1}, "RPBE against r²SCAN+rVV10": {"on_each_member's_sign": {"agree": 3, "disagree": 0}, "on_each_pair's_order": {"agree": 2, "disagree": 1}, "mean_difference": 1.18, "mean_absolute_difference_as_percent_of_the_mean_size": 138.3, "mean_absolute_difference_in_changes_between_members_as_percent_of_their_mean_size": 129.1}}}, {"quantity": "the adsorption energy, in eV", "methods_and_checks": ["Plane-wave PAW DFT on slabs in the DFT code, with no zero-point terms. A learned potential proposed the structures, r²SCAN+rVV10 converged them, and any other method is a single point on those. This sort of step hasn't been checked against measurements. Where 17 of our saddles' energies from the gas were set against experiments, mostly for small molecules on silicon and metals, r²SCAN+rVV10 was off by 0.38 eV on average (70% of their mean size), and too low in 16. On the same structures the error was 0.30 eV (55%) in rev-vdW-DF2, 0.28 eV (51%) in RPBE. RPBE has no dispersion term, so can put a state that dispersion binds, as it does a large adsorbed molecule, far too high. The methods' agreement is therefore also counted without it."], "members": [{"member": "hydroxylated monoclinic HfO₂(-111), with 2.3 terminal OH and 2.3 bridging OH per nm²", "note": "Its own record lists a doubt. ", "r²SCAN+rVV10": -0.95, "HSE06-D3(BJ)": -1.01, "rev-vdW-DF2": -0.65, "RPBE": 0.48, "ωB97M-V": -0.97}, {"member": "hydroxylated α-Al₂O₃(0001), with 15.3 bridging OH per nm²", "note": "Its own record lists a doubt.", "r²SCAN+rVV10": -0.45, "HSE06-D3(BJ)": -0.57, "rev-vdW-DF2": -0.37, "RPBE": 0.17, "ωB97M-V": -0.48}, {"member": "α-cristobalite SiO₂(101) with 4.9 single silanols per nm²", "r²SCAN+rVV10": -0.56, "HSE06-D3(BJ)": -0.62, "rev-vdW-DF2": -0.43, "RPBE": 0.3, "ωB97M-V": -0.58}], "agreement": {"margin": 0.03, "all methods but RPBE": {"on_each_member's_sign": {"agree": 3, "disagree": 0}, "on_each_pair's_order": {"agree": 3, "disagree": 0}}, "all methods": {"on_each_member's_sign": {"agree": 0, "disagree": 3}, "on_each_pair's_order": {"agree": 0, "disagree": 3}}, "HSE06-D3(BJ) against r²SCAN+rVV10": {"on_each_member's_sign": {"agree": 3, "disagree": 0}, "on_each_pair's_order": {"agree": 3, "disagree": 0}, "mean_difference": -0.08, "mean_absolute_difference_as_percent_of_the_mean_size": 12.2, "mean_absolute_difference_in_changes_between_members_as_percent_of_their_mean_size": 12.0}, "rev-vdW-DF2 against r²SCAN+rVV10": {"on_each_member's_sign": {"agree": 3, "disagree": 0}, "on_each_pair's_order": {"agree": 3, "disagree": 0}, "mean_difference": 0.17, "mean_absolute_difference_as_percent_of_the_mean_size": 26.0, "mean_absolute_difference_in_changes_between_members_as_percent_of_their_mean_size": 44.0}, "ωB97M-V against r²SCAN+rVV10": {"on_each_member's_sign": {"agree": 3, "disagree": 0}, "on_each_pair's_order": {"agree": 3, "disagree": 0}, "mean_difference": -0.0233, "mean_absolute_difference_as_percent_of_the_mean_size": 3.6, "mean_absolute_difference_in_changes_between_members_as_percent_of_their_mean_size": 2.0}, "RPBE against r²SCAN+rVV10": {"on_each_member's_sign": {"agree": 0, "disagree": 3}, "on_each_pair's_order": {"agree": 0, "disagree": 3}, "mean_difference": 0.97, "mean_absolute_difference_as_percent_of_the_mean_size": 148.5, "mean_absolute_difference_in_changes_between_members_as_percent_of_their_mean_size": 162.0}}}, {"quantity": "the reaction energy, in eV", "methods_and_checks": ["Plane-wave PAW DFT on slabs in the DFT code, with no zero-point terms. A learned potential proposed the structures, r²SCAN+rVV10 converged them, and any other method is a single point on those. This sort of step hasn't been checked against measurements. Where 17 of our saddles' energies from the gas were set against experiments, mostly for small molecules on silicon and metals, r²SCAN+rVV10 was off by 0.38 eV on average (70% of their mean size), and too low in 16. On the same structures the error was 0.30 eV (55%) in rev-vdW-DF2, 0.28 eV (51%) in RPBE. RPBE has no dispersion term, so can put a state that dispersion binds, as it does a large adsorbed molecule, far too high. The methods' agreement is therefore also counted without it."], "members": [{"member": "hydroxylated monoclinic HfO₂(-111), with 2.3 terminal OH and 2.3 bridging OH per nm²", "note": "Its own record lists a doubt. ", "r²SCAN+rVV10": -0.04, "HSE06-D3(BJ)": -0.11, "rev-vdW-DF2": 0.3, "RPBE": 1.71, "ωB97M-V": -0.17}, {"member": "hydroxylated α-Al₂O₃(0001), with 15.3 bridging OH per nm²", "note": "Its own record lists a doubt.", "r²SCAN+rVV10": 0.35, "HSE06-D3(BJ)": 0.16, "rev-vdW-DF2": 0.49, "RPBE": 1.56, "ωB97M-V": 0.22}, {"member": "α-cristobalite SiO₂(101) with 4.9 single silanols per nm²", "r²SCAN+rVV10": 0.63, "HSE06-D3(BJ)": 0.51, "rev-vdW-DF2": 0.73, "RPBE": 1.23, "ωB97M-V": 0.48}], "agreement": {"margin": 0.03, "all methods but RPBE": {"on_each_member's_sign": {"agree": 2, "disagree": 1}, "on_each_pair's_order": {"agree": 3, "disagree": 0}}, "all methods": {"on_each_member's_sign": {"agree": 2, "disagree": 1}, "on_each_pair's_order": {"agree": 0, "disagree": 3}}, "HSE06-D3(BJ) against r²SCAN+rVV10": {"on_each_member's_sign": {"agree": 3, "disagree": 0}, "on_each_pair's_order": {"agree": 3, "disagree": 0}, "mean_difference": -0.127, "mean_absolute_difference_as_percent_of_the_mean_size": 37.3, "mean_absolute_difference_in_changes_between_members_as_percent_of_their_mean_size": 17.9}, "rev-vdW-DF2 against r²SCAN+rVV10": {"on_each_member's_sign": {"agree": 2, "disagree": 1}, "on_each_pair's_order": {"agree": 3, "disagree": 0}, "mean_difference": 0.193, "mean_absolute_difference_as_percent_of_the_mean_size": 56.9, "mean_absolute_difference_in_changes_between_members_as_percent_of_their_mean_size": 35.8}, "ωB97M-V against r²SCAN+rVV10": {"on_each_member's_sign": {"agree": 3, "disagree": 0}, "on_each_pair's_order": {"agree": 3, "disagree": 0}, "mean_difference": -0.137, "mean_absolute_difference_as_percent_of_the_mean_size": 40.2, "mean_absolute_difference_in_changes_between_members_as_percent_of_their_mean_size": 3.0}, "RPBE against r²SCAN+rVV10": {"on_each_member's_sign": {"agree": 2, "disagree": 1}, "on_each_pair's_order": {"agree": 0, "disagree": 3}, "mean_difference": 1.19, "mean_absolute_difference_as_percent_of_the_mean_size": 349.0, "mean_absolute_difference_in_changes_between_members_as_percent_of_their_mean_size": 171.6}}}]}